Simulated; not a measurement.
{"series": "Competing phases: rutile TiO₂ with 1 Er for Ti in 8 formula units, made neutral, in the lowest arrangement found, stress-free", "what_changes": "what makes it neutral", "about": "These values are gathered from the members' own records, and the series may have further members that aren't given here. A pair of members is compared in the methods that have both. The methods disagree on it if two put it in opposite orders, each by more than any stated margin, and it's otherwise too close to tell if one is within that margin. Signs are counted likewise. A percentage is null where the mean size is within the margin. Agreement between methods doesn't show that they're right.", "quantities": [{"quantity": "the anatase phase's energy over the rutile one's, in meV per formula unit", "methods_and_checks": ["DFT in VASP at 0 K, in small ordered cells, from structures that the learned potential PET-MAD proposed. Each functional has its own relaxations, but for HSE06, which is on the r²SCAN+rVV10 structures. Of the checks against measurements that bear on such cells, r²SCAN+rVV10 passed none and missed 1, as the members' records say. A doped cell is one arrangement in one shape of cell, either of which can decide the sign of a change. Every method here puts undoped anatase, brookite and α-PbO₂-type TiO₂ below rutile, though all three are measured to lie above it."], "members": [{"member": "1 F for O", "r²SCAN+rVV10": -18.1, "PBEsol": -72.2, "LDA": -49.4, "HSE06": -104.9}, {"member": "1 Ta for Ti", "note": "As the cell repeats, its added Er and Ta atoms form endless rows of sites under 4.7 Å apart. ", "r²SCAN+rVV10": -2.9, "PBEsol": -61.5, "LDA": -33.3, "HSE06": -94.7}, {"member": "1 interstitial H", "r²SCAN+rVV10": 9.8, "PBEsol": -42.2, "LDA": -18.4, "HSE06": -72.9}], "agreement": {"margin": 1.5, "all methods": {"on_each_member's_sign": {"agree": 2, "disagree": 1}, "on_each_pair's_order": {"agree": 3, "disagree": 0}}, "PBEsol against r²SCAN+rVV10": {"on_each_member's_sign": {"agree": 2, "disagree": 1}, "on_each_pair's_order": {"agree": 3, "disagree": 0}, "mean_difference": -54.9, "mean_absolute_difference_as_percent_of_the_mean_size": 534.7, "mean_absolute_difference_in_changes_between_members_as_percent_of_their_mean_size": 23.7}, "LDA against r²SCAN+rVV10": {"on_each_member's_sign": {"agree": 2, "disagree": 1}, "on_each_pair's_order": {"agree": 3, "disagree": 0}, "mean_difference": -30.0, "mean_absolute_difference_as_percent_of_the_mean_size": 291.9, "mean_absolute_difference_in_changes_between_members_as_percent_of_their_mean_size": 11.1}, "HSE06 against r²SCAN+rVV10": {"on_each_member's_sign": {"agree": 2, "disagree": 1}, "on_each_pair's_order": {"agree": 3, "disagree": 0}, "mean_difference": -87.1, "mean_absolute_difference_as_percent_of_the_mean_size": 848.4, "mean_absolute_difference_in_changes_between_members_as_percent_of_their_mean_size": 32.6}}}, {"quantity": "the α-PbO₂-type phase's energy over the rutile one's, in meV per formula unit", "methods_and_checks": ["DFT in VASP at 0 K, in small ordered cells, from structures that the learned potential PET-MAD proposed. Each functional has its own relaxations, but for HSE06, which is on the r²SCAN+rVV10 structures. Of the checks against measurements that bear on such cells, r²SCAN+rVV10 passed none and missed 1, as the members' records say. A doped cell is one arrangement in one shape of cell, either of which can decide the sign of a change. Every method here puts undoped anatase, brookite and α-PbO₂-type TiO₂ below rutile, though all three are measured to lie above it."], "members": [{"member": "1 F for O", "note": "The α-PbO₂-type cell ends in another form in PBEsol than in r²SCAN+rVV10 and the LDA, so their values are for different structures, in which some distances differ by about 0.6 Å or more, even at one volume. The α-PbO₂-type cell is partly rebuilt, since in the LDA its framework has 1 bond that the ideal phase lacks. HSE06's energy for the α-PbO₂-type cell isn't for the form that r²SCAN+rVV10 kept, but for another of that functional's relaxed forms, which HSE06 puts 4 meV per formula unit lower. ", "r²SCAN+rVV10": -41.9, "PBEsol": -28.1, "LDA": -48.0, "HSE06": -11.6}, {"member": "1 Ta for Ti", "note": "As the cell repeats, its added Er and Ta atoms form endless rows of sites under 4.7 Å apart. The α-PbO₂-type cell is partly rebuilt, since its framework has 4 bonds that the ideal phase lacks. ", "r²SCAN+rVV10": -83.2, "PBEsol": -73.1, "LDA": -114.4, "HSE06": -37.0}], "agreement": {"margin": 1.5, "all methods": {"on_each_member's_sign": {"agree": 2, "disagree": 0}, "on_each_pair's_order": {"agree": 1, "disagree": 0}}, "PBEsol against r²SCAN+rVV10": {"on_each_member's_sign": {"agree": 2, "disagree": 0}, "on_each_pair's_order": {"agree": 1, "disagree": 0}, "mean_difference": 12.0, "mean_absolute_difference_as_percent_of_the_mean_size": 19.1, "mean_absolute_difference_in_changes_between_members_as_percent_of_their_mean_size": 9.0}, "LDA against r²SCAN+rVV10": {"on_each_member's_sign": {"agree": 2, "disagree": 0}, "on_each_pair's_order": {"agree": 1, "disagree": 0}, "mean_difference": -18.7, "mean_absolute_difference_as_percent_of_the_mean_size": 29.8, "mean_absolute_difference_in_changes_between_members_as_percent_of_their_mean_size": 60.8}, "HSE06 against r²SCAN+rVV10": {"on_each_member's_sign": {"agree": 2, "disagree": 0}, "on_each_pair's_order": {"agree": 1, "disagree": 0}, "mean_difference": 38.2, "mean_absolute_difference_as_percent_of_the_mean_size": 61.2, "mean_absolute_difference_in_changes_between_members_as_percent_of_their_mean_size": 38.5}}}]}